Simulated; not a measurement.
{"formula": "Sr2MnMoO6", "space_group": "P2_1/c", "property": "relaxed structure and formation energy", "method": {"name": "r²SCAN+U (U = 1.7 eV on Mn and 2.7 eV on Mo)", "program": "dft", "known_error": "On oxides and halides with a U in our tests, it missed measured formation enthalpies by 0.03 eV per atom and volumes by 1% on average. Its competing phases and elements may have used any of our builds. Put on one zero, their energies agreed within 0.13 meV per atom in nine of ten, but about one magnetic run in fifty ended in another state."}, "notes": ["A learned potential took the relaxation's first steps, and DFT finished it. No distortion of lower symmetry was looked for, except any that an order of spins or orbitals brings, so the crystal may be unstable against one.", "The hull is built from a list of measured and predicted phases of these elements, in the same method. Most of those were relaxed by a learned potential and then loosely by DFT, which in a few left the potential's cell as it was.", "The energies of the metals with a U, and of O₂, F₂ and Cl₂, each have a shift that is fitted to measured formation enthalpies.", "A label such as O1 counts that element's sites, in the structure's order.", "The formation energy is relative to fcc Sr (ferromagnetic in r²SCAN, unlike the real metal; the moments lower that metal by about 8 meV per Sr atom), Mn's fitted energy, Mo's fitted energy and O₂'s fitted energy.", "Its gap is called direct or indirect in the zone of the magnetic cell, which is twice as large as the crystal's primitive cell and folds its bands.", "In our tests on oxides of divalent Mn or Ni, the gap in r²SCAN with a U was mostly too narrow, by up to 1.8 eV.", "r²SCAN+U can choose the wrong magnetic order, or give one to a crystal that really has none."], "values": {"formation_energy_eV_per_atom": -2.651, "energy_above_hull_meV_per_atom": 0, "band_gap_eV": 1.34, "gap_is_direct": false, "least_direct_gap_eV": 1.36, "density_g_per_cm3": 5.46, "volume_Å3_per_atom": 12.85, "magnetic_order": "antiferromagnetic", "kind_of_order_is_decided_in_this_method": true, "net_moment_μB_per_formula_unit": 0.0, "dimensions_of_bonding": 3, "is_polar": false, "nearest_neighbours_Å": {"Mo–O": 1.92, "Mn–O": 2.14, "Sr–O": 2.51}, "neighbours": {"Sr": "10 O at 2.51 to 3.17 Å [2 more O at 3.29 to 3.30 Å]", "Mn": "6 O (2 at 2.14, 2 at 2.15 and 2 at 2.16 Å) [MnO₆ octahedron]", "Mo": "6 O at 1.92 Å [MoO₆ octahedron]", "O1": "1 Mo at 1.92 Å, 1 Mn at 2.14 Å (Mo–O–Mn 159°) and 4 Sr (2 at 2.51 to 2.64 and 2 at 3.10 to 3.17 Å)", "O2": "1 Mo at 1.92 Å, 1 Mn at 2.15 Å (Mo–O–Mn 160°) and 3 Sr (1 at 2.54, 1 at 2.75 and 1 at 2.81 Å)", "O3": "1 Mo at 1.92 Å, 1 Mn at 2.16 Å (Mo–O–Mn 158°) and 3 Sr (1 at 2.54, 1 at 2.75 and 1 at 2.81 Å)"}, "shortest_distances_of_other_pairs_Å": {"Sr–Mn": 3.34, "Sr–Mo": 3.34, "Sr–Sr": 3.97, "Mn–Mo": 4.0}, "lowest_mixture_of_other_formulas": [{"formula": "Sr2Mn2O5", "space_group": "Pbam", "share_of_atoms": 0.45, "formation_energy_eV_per_atom": -2.611, "structure_is_from": "the Materials Project"}, {"formula": "SrMoO4", "space_group": "I4_1/a", "share_of_atoms": 0.3, "formation_energy_eV_per_atom": -2.678, "structure_is_from": "the Materials Project"}, {"formula": "SrMoO3", "space_group": "P-1", "share_of_atoms": 0.25, "formation_energy_eV_per_atom": -2.637, "structure_is_from": "the Materials Project"}], "energy_above_that_mixture_meV_per_atom": -14}, "measured": ["Measured at an unlisted temperature: a = 5.667 Å, b = 5.654 Å, c = 9.795 Å and β = 125.28° (Journal of Physics: Condensed Matter 14, 8817, 2002; COD 1532956). The relaxed volume is 0.3% larger. In the measured cell, the relaxed fractional coordinates put every atom within 0.07 Å of its measured place.", "The measured magnetic order of its Mn atoms is antiferromagnetic (quoted by Park et al., Journal of Magnetics, 2007).", "A real order can be non-collinear, or repeat over a longer distance than any of the few arrangements that are calculated.", "Measured on Sr2MnMoO6 ((NH4)3FeF6 type, Fm-3m): density 5.516 g/cm³ (X-ray density).", "Measured: volume 12.81 Å³/atom (diffraction)."], "structure": {"cell": {"a": 5.662, "b": 5.676, "c": 9.788, "beta": 125.23}, "sites": [["Sr", "4e", 0.2543, 0.0281, 0.7495], ["Mn", "2a", 0, 0, 0], ["Mo", "2d", 0.5, 0, 0.5], ["O", "4e", 0.2011, 0.0128, 0.2642], ["O", "4e", 0.2655, 0.7047, 0.0321], ["O", "4e", 0.3317, 0.2317, 0.034]], "relaxed_in": "r²SCAN+U (U = 1.7 eV on Mn and 2.7 eV on Mo)", "before_relaxation": {"source": "a measured one from the Crystallography Open Database", "space_group": "P2_1/c", "cell": {"a": 5.667, "b": 5.654, "c": 9.795, "beta": 125.28}, "sites": [["Sr", "4e", 0.254, 0.0176, 0.7502], ["Mn", "2a", 0, 0, 0], ["Mo", "2d", 0.5, 0, 0.5], ["O", "4e", 0.2091, 0.0063, 0.2637], ["O", "4e", 0.2645, 0.7109, 0.0281], ["O", "4e", 0.3203, 0.2328, 0.0271]]}}, "notes_on_the_results": {"notes": ["Through its 10 O, Sr shares faces with 2 Sr, 2 Mn and 2 Mo, edges with 4 Sr, 2 Mn and 2 Mo, and corners with 8 Sr. Through its 6 O, Mn shares faces with 4 Sr, edges with 4 Sr, and corners with 6 Mo. Through its 6 O, Mo shares faces with 4 Sr, edges with 4 Sr, and corners with 6 Mn.", "Another structure of this formula, one from the Materials Project in space group I4/m, lies 4 meV per atom above the crystal, which counts as a tie, and has nearly the same volume.", "The relaxed crystal is itself among the listed phases, and the Materials Project or the COD lists a sample in its space group.", "Occupations of the d shells' natural orbitals, out of 1 for each spin, with U = 1.7 eV on Mn and 2.7 eV on Mo: Mn, majority 0.99 × 3, 0.97 × 2 and minority 0.10 × 2, 0.04 × 3; Mo, 0.42 × 2, 0.38 × 3 in both spins."]}, "run_times": {"relaxation_and_ground_state": ["r²SCAN+U single point, 7 runs (spin-polarised): from 12 s (20 atoms, 36 k-points) to 4.0 min (40 atoms, 80 k-points) on 4 vCPUs, summing to 9.6 min.", "r²SCAN+U single point, 9 runs (spin-polarised, light settings): from 9 s (20 atoms, 72 k-points) to 18 s (40 atoms, 36 k-points) on 16 vCPUs (AMD EPYC), summing to 2.0 min.", "r²SCAN+U relaxation (20 atoms, 36 k-points, spin-polarised, 4 steps): 17 s on 4 vCPUs (Intel Xeon 6975P-C).", "r²SCAN+U relaxation (20 atoms, 72 k-points, spin-polarised, 2 steps): 3 s on one H100 GPU.", "r²SCAN+U single point with band energies (40 atoms, 80 k-points, bands at 72 k-points, spin-polarised): 96 s on 16 vCPUs (Intel Xeon).", "r²SCAN+U single point with band energies (40 atoms, 80 k-points, bands at 21 k-points, spin-polarised): 4.5 min on 4 vCPUs (Intel Xeon Platinum 8375C).", "Together these used 1.9 vCPU-hours and 3 s of an H100."]}}